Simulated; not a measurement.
{"formula": "CsRb2Bi2Br9", "space_group": "P-3m1", "property": "spin–orbit splittings at the band edges", "method": {"name": "r²SCAN with spin–orbit coupling", "program": "dft", "known_error": "In our tests on 11 semiconductors with no atom heavier than tellurium, r²SCAN's split-off energies were typically 5% under the measured ones (in Carrier and Wei, arXiv:cond-mat/0403409), while its gaps are usually too narrow, and its spin splittings have had only one test against measurement (Sakano et al., arXiv:1205.3005)."}, "notes": ["The bands, and so the gap, were made self-consistent with spin–orbit coupling, with no atom moved.", "The crystal has an inversion, which with time reversal keeps every level twofold, so no band's spins are split.", "Coordinates of k are in the reciprocal axes of the conventional cell.", "The remaining notes are on the crystal's structure and ground state.", "Without spin–orbit coupling, the gap in r²SCAN+rVV10 of a compound of Pb, Bi or Po can be far wider than the real one, as it is in PbTe and Bi₂Te₃.", "With spin–orbit coupling a gap in r²SCAN+rVV10 is usually too narrow, so it needn't be nearer the real one than the gap without."], "structure": {"cell": {"a": 7.851, "c": 9.748}, "sites": [["Cs", "1a", 0, 0, 0], ["Rb", "2d", "1/3", "2/3", 0.3436], ["Bi", "2d", "1/3", "2/3", 0.806], ["Br", "3e", 0.5, 0, 0], ["Br", "6i", 0.1637, 0.8363, 0.6562]], "relaxed_in": "r²SCAN+rVV10", "starting_structure": "a calculated one, made by putting other elements into a structure from the Materials Project or the Crystallography Open Database and relaxing it with the learned potential PET-OMat"}, "values": {"r²SCAN_gap_without_the_coupling_eV": 2.76, "r²SCAN_gap_with_the_coupling_eV": 1.88, "valence_top_at": "near k = (0.08, 0.08, 0)", "conduction_bottom_at": "A", "valence_spin_splitting_meV": 0, "valence_spin_splitting_coefficient_α_eV_Å": 0, "conduction_spin_splitting_meV": 0, "conduction_spin_splitting_coefficient_α_eV_Å": 0}, "ground_state": {"method": "r²SCAN+rVV10", "program": "dft", "energy_above_hull_meV_per_atom": 18, "magnetic_order": "none"}, "notes_on_the_results": {"notes": ["Without the coupling, neither edge is a threefold level that lies clear of the other bands, so no split-off energy is given.", "The remaining notes are on the crystal's structure and ground state.", "The crystal's relaxation began in space group P321 with 14 atoms in the primitive cell, and ended within 0.03 Å of the higher symmetry of space group P-3m1."]}, "run_times": {"this_property": ["r²SCAN single point, 2 runs (14 atoms): 15 s (18 k-points) and 28 s (100 k-points) on 4 vCPUs (Intel Xeon).", "r²SCAN single point with band energies (14 atoms, 18 k-points, bands at 45 k-points): 18 s on 16 vCPUs (Intel Xeon).", "r²SCAN single point with band energies (14 atoms, 18 k-points, bands at 15 k-points): 31 s on 4 vCPUs (Intel Xeon).", "r²SCAN+SOC single point with band energies (14 atoms, 18 k-points, with a search for the band edges over many further k-points): 18 s on 16 vCPUs (Intel Xeon).", "Together these used 15 vCPU-minutes."]}}